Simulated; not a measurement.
{"formula": "BaCuIrO5", "space_group": "C2/c", "property": "magnetic ground state among collinear orders", "method": {"name": "r²SCAN+U (U = 3 eV on Cu)", "program": "dft", "known_error": "It can choose the wrong order, or give one to a crystal that really has none, and on three antiferromagnets of divalent Cu in our tests, r²SCAN with a U made the strongest coupling 1.3 to 1.9 times the measured one. Its competing phases and elements may have used any of our builds. Put on one zero, their energies agreed within 0.13 meV per atom in nine of ten, but about one magnetic run in fifty ended in another state."}, "notes": ["The moments are spins alone, and a site's is that within a sphere whose radius is about 0.4 of its atom's shortest bond. That holds only a third to three quarters of a 4d or 5d ion's spin.", "A label such as O1 counts that element's sites, in the structure's order.", "The values with spin–orbit coupling rest on a further run, with no atom moved and the spins started along c. All the others leave it out.", "The magnetic orders were compared without spin–orbit coupling, which is strong on Ir, and can change which is lowest.", "Where Cu is beyond divalent, the gap and the moments can be false: r²SCAN with a U gave both to LaCuO₃, whose films are paramagnetic metals (Wang et al., arXiv:2504.07369, 2025)."], "caution": "Some of these results are doubtful; see the notes after them.", "structure": {"cell": {"a": 6.467, "b": 9.632, "c": 7.306, "beta": 107.31}, "sites": [["Ba", "4e", 0, 0.339, 0.25], ["Cu", "4e", 0, 0.6868, 0.25], ["Ir", "4a", 0, 0, 0], ["O", "4e", 0, 0.0651, 0.25], ["O", "8f", 0.0797, 0.1852, 0.588], ["O", "8f", 0.2008, 0.443, 0.9411]], "relaxed_in": "r²SCAN+U (U = 3 eV on Cu)", "starting_structure": "a calculated one from the Alexandria database"}, "values": {"magnetic_order": "antiferromagnetic", "kind_of_order_is_decided_in_this_method": true, "net_moment_μB_per_formula_unit": 0.0, "site_moments_μB": {"Cu": [0.57, -0.57], "Ir": [0.99, -0.99], "O1": [0.22, -0.22], "O2": [0.07, -0.07], "O3": [0.28, -0.28]}, "with_spin_orbit": {"sizes_of_spin_moments_μB": {"Cu": 0.57, "Ir": 0.89, "O": {"from": 0.06, "to": 0.26}}}, "without_it_on_the_same_k_points": {"sizes_of_spin_moments_μB": {"Cu": 0.57, "Ir": 0.98, "O": {"from": 0.07, "to": 0.28}}}, "list_of_orders": [{"order": "the ground state's order (spins opposed in all of the Cu–Ir pairs at 3.48 Å, none of the Ir–Ir pairs at 3.65 Å, none of the Cu–Ir pairs at 3.71 Å and none of the Cu–Cu pairs at 5.19 Å)", "energy_meV_per_magnetic_atom": -41}, {"order": "spins opposed in half of the Cu–Ir pairs at 3.48 Å, all of the Ir–Ir pairs at 3.65 Å, none of the Cu–Ir pairs at 3.71 Å and all of the Cu–Cu pairs at 5.19 Å (0.4 to 0.9 μB on Ir)", "energy_meV_per_magnetic_atom": -23}, {"order": "spins opposed in half of the Cu–Ir pairs at 3.48 Å, all of the Ir–Ir pairs at 3.65 Å, all of the Cu–Ir pairs at 3.71 Å and all of the Cu–Cu pairs at 5.19 Å (0.4 to 0.9 μB on Ir)", "energy_meV_per_magnetic_atom": -11.3}, {"order": "Cu opposed to Ir (spins opposed in all of the Cu–Ir pairs at 3.48 Å, none of the Ir–Ir pairs at 3.65 Å, all of the Cu–Ir pairs at 3.71 Å and none of the Cu–Cu pairs at 5.19 Å)", "energy_meV_per_magnetic_atom": -9.3}, {"order": "parallel spins (0.5 μB on Ir)", "energy_meV_per_magnetic_atom": 0}]}, "ground_state": {"method": "r²SCAN+U", "program": "dft", "energy_above_hull_meV_per_atom": 91}, "notes_on_the_results": {"notes": ["By their coarse meshes of k-points, the list's energies can be several meV off.", "Spins are opposed in all of the Cu–Ir pairs at 3.53 Å and in none of the Ir–Ir pairs at 3.65 Å. The spins form alternating (1 0 −2) layers, 1.8 Å apart. The pairs that O bridges at over 140° are Ir–O–Ir at 3.65 Å (142°), all parallel.", "This is the lowest state found from 17 collinear starts. The list's distances and energies, per Cu or Ir atom, are from rougher runs with fewer k-points, on the structure relaxed from parallel spins. With the two compared states relaxed and with the full k-points, this state lies 55 meV per Cu or Ir atom below parallel spins. The list leaves out further states, from −10.6 up.", "The electrons with a U may settle in several states, and this is the lowest that a search found in this cell.", "The crystal has moments on Ir, which has no U, and in our tests on such compounds so narrow a gap in r²SCAN+U was typically a seventh of HSE06's."]}}